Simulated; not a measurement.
{"formula": "NdGa2", "space_group": "P6/mmm", "property": "surface energy and work function", "of": {"face": "(0 0 0 1)", "terminations": ["Nd, with 2 Ga at 2.16 Å beneath it as cut", "2 Ga, with Nd at 2.16 Å beneath it as cut"]}, "method": {"name": "r²SCAN on a slab", "program": "our DFT code", "known_error": "In our r²SCAN tests, work functions were 0.2 eV too low on average and up to 0.7 (37 faces of 16 crystals), and five elements' mean surface energies within 21% of measurement; compounds' are untested."}, "notes": ["The surface stress is rough: in our test on one face of a metal, it went from 0.8 to 1.9 N/m with the mesh and the thickness.", "The cut breaks 38.5 Nd–Ga (3.27 Å) bonds per nm², for the two new faces together.", "The slab's two sides differ, so its energy and stress are their means, and any pair of numbers is in the order of the terminations.", "The slab is bare and stoichiometric. A learned potential (PET-OMat) chose its cut and starting positions, from which r²SCAN relaxed it, with its middle held. A reconstruction may have been missed, and no other thickness was tried.", "The remaining notes are on the crystal's structure and ground state.", "Nd is calculated as trivalent, with its 4f electrons held in the core, so their moment and levels are left out. Its PAW file is pslibrary's, regenerated with an added f projector that was set by agreement with VASP."], "structure": {"cell": {"a": 4.242, "c": 4.323}, "sites": [["Nd", "1a", 0, 0, 0], ["Ga", "2d", "1/3", "2/3", 0.5]], "relaxed_in": "r²SCAN", "starting_structure": "a measured one from the Crystallography Open Database", "slab": {"atoms": 12, "thickness_A": 17.3, "surface_cell": {"a": 4.24, "b": 4.24, "gamma": 120.0}}}, "values": {"mean_surface_energy_J_per_m2": 1.55, "work_function_eV": [3.41, 4.32], "mean_tensile_surface_stress_averaged_over_directions_N_per_m": -0.7, "outer_atoms_move_out_from_slab_middle_A": [{"Nd": -0.14}, {"Ga": -0.26}]}, "ground_state": {"method": "r²SCAN", "program": "our DFT code", "energy_above_hull_meV_per_atom": 0, "magnetic_order_without_4f_moments": "none"}, "run_times": {"this_property": ["The learned potential PET-OMat, first guess at the structure, which DFT may not use (3 atoms): 6 s on 4 vCPUs (Intel Xeon).", "The learned potential PET-OMat, screening and relaxations of candidate slabs, 3 runs (at most 112 atoms): from 31 s (1 face) to 2.4 min (12 faces) on 16 vCPUs (AMD EPYC), summing to 3.5 min.", "Our DFT code, r²SCAN relaxation in a fixed cell, 4 runs (cell with vacuum): from 12 s (12 atoms, 81 k-points, 4 steps) to 44 s (18 atoms, 81 k-points, 6 steps) on 16 vCPUs (AMD EPYC), summing to 1.8 min.", "Our DFT code, r²SCAN single point, 3 runs (cell with vacuum): from 20 s (12 atoms, 169 k-points) to 35 s (24 atoms, 91 k-points) on 16 vCPUs (AMD EPYC), summing to 83 s.", "Our DFT code, r²SCAN single point, 5 runs: from 12 s (3 atoms, 2,535 k-points) to 78 s (3 atoms, 4,056 k-points) on 4 vCPUs (AMD EPYC), summing to 3.8 min.", "Together these used 2.0 vCPU-hours.", "These runs were for 4 cuts of its faces together."]}}